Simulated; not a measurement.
{"formula": "Ba2ZnO3", "space_group": "C2/c", "property": "vacancy", "of": {"defect": "Ba vacancy", "site": ["Ba", "8f", 0.2336, 0.2051, 0.3474], "charge": 0}, "method": {"name": "r²SCAN supercell, relaxed in a fixed cell", "program": "dft", "known_error": "In 25 pure metals the vacancy's energy was 0.3 eV from the measured one on average and up to 1.1 eV off, and five vacancies other than O's in compounds with a gap were 0.2 to 1.1 eV too low; no alloy or metallic compound was checked, and of magnetic compounds only two oxides, whose O vacancies were 0.3 and 0.9 eV too high."}, "notes": ["It is in a supercell of 72 atoms that repeats every 10.5 Å.", "In the compound the chemical potential of Ba is at most its element's, and wherever it is lower, the vacancy costs less by as much.", "Only the neutral defect was calculated, though in a crystal with a gap a charged one may cost less.", "An element's sites are numbered in the order in which the structure lists them.", "The remaining notes are on the crystal's structure and ground state.", "The gap in r²SCAN is typically 20 to 30% too narrow, by our tests."], "caution": "Some of these results are doubtful; see the notes after them.", "structure": {"cell": {"a": 5.849, "b": 11.374, "c": 12.585, "beta": 93.29}, "sites": [["Ba", "8f", 0.2336, 0.2051, 0.3474], ["Ba", "8f", 0.2409, 0.1037, 0.925], ["Zn", "8f", 0.2294, 0.4983, 0.8362], ["O", "4e", 0, 0.003, 0.25], ["O", "4e", 0, 0.4063, 0.25], ["O", "8f", 0.1818, 0.3297, 0.8669], ["O", "8f", 0.2271, 0.0985, 0.5352]], "relaxed_in": "r²SCAN", "starting_structure": "a measured one from the Crystallography Open Database"}, "values": {"formation_energy_with_its_atom_put_in_its_element_eV": 7.09, "the_same_with_no_atom_moved_eV": 8.67, "element_as": "bcc Ba (space group Im-3m)", "change_of_net_moment_muB": 2.0}, "ground_state": {"method": "r²SCAN", "program": "dft", "energy_above_hull_meV_per_atom": 0, "magnetic_order": "none"}, "notes_on_the_results": {"notes": ["Of the sites that DFT relaxed, the cheapest is Ba1.", "Relaxing moves the nearest atoms: 6 O by 0.11 to 0.48 Å outwards. The only distance that shortens by 0.4 Å or more, to under 3.6 Å, is Ba–O, from 3.27 to 2.79 Å.", "The crystal's gap in r²SCAN is 3.44 eV, and the vacancy leaves 2.0 empty states about 0.1 eV above the valence band.", "Many real oxides, nitrides and halides trap a hole on one or two anions beside a cation's vacancy, and a functional without exact exchange tends to spread it. So such a vacancy's empty levels may lie much deeper in the gap, and nothing here shows that it is a shallow acceptor.", "A learned potential (PET-OMat) gave DFT its first guesses, and found no other low minimum by pushing the atoms around this vacancy. From the undistorted crystal, DFT reached the same energy. Eight further starting structures for DFT had a new bond between two of the vacancy's anions. Those gave no clearly lower form. Also relaxed: Ba2 from its first guess, 0.32 eV higher (its largest move is O's 0.37 Å); Ba1 from a starting structure with bonded anions, 0.86 eV higher (its largest move is O's 1.19 Å and its shortest new contact is O–O at 1.52 Å); Ba1 from a starting structure with bonded anions, 1.07 eV higher (its largest move is O's 1.51 Å and its shortest new contact is O–O at 1.52 Å); Ba2 from a starting structure with bonded anions, 1.30 eV higher; Ba1 from a starting structure with bonded anions, 1.31 eV higher; Ba1 from a starting structure with bonded anions, 1.36 eV higher; Ba2 from a starting structure with bonded anions, 1.38 eV higher; Ba2 from a starting structure with bonded anions, 1.43 eV higher; Ba2 from a starting structure with bonded anions, 1.47 eV higher."]}, "run_times": {"this_property": ["The learned potential PET-OMat, relaxations of a supercell with a vacancy (71 atoms, 2 defect positions): 54 s on 16 vCPUs (Intel Xeon).", "r²SCAN relaxation in a fixed cell, 17 runs (9 k-points): from 50 s (71 atoms, 5 steps) to 2.5 min (71 atoms, spin-polarised, 6 steps) on 16 vCPUs, summing to 24 min.", "r²SCAN single point, 36 runs: from 18 s (24 atoms, 54 k-points) to 2.1 min (71 atoms, 18 k-points, spin-polarised) on 16 vCPUs (AMD EPYC), summing to 41 min.", "r²SCAN single point (24 atoms, 27 k-points): 29 s on 4 vCPUs (AMD EPYC).", "Together these used 18 vCPU-hours.", "Its runs, timed or not, include those on the perfect crystal, but not any shared ones behind its element's energy."]}}